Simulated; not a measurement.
{"formula": "CoNi14Cu", "space_group": "Amm2", "property": "plasma frequency and Fermi velocity", "method": {"name": "r²SCAN", "program": "The DFT code and BoltzTraP2 26.3.1", "known_error": "In our tests on 28 metals, its plasma frequencies missed the measured ones by 13% in the median and were mostly too high, most of all in the magnets Fe and FeSn, at 1.7 and 2.6 times the measured."}, "notes": ["BoltzTraP2 interpolated the bands from 3885 irreducible k-points. The sums over the Fermi surface are at 300 K, without spin–orbit coupling. The plasma frequency is Drude's, unscreened. All electrons are taken to have one mean free path λ, which isn't calculated. Correlations that make electrons heavier are left out.", "These are the figures of the magnetic order that is given, and can change much with that order.", "The remaining notes are on the crystal's structure and ground state.", "r²SCAN puts the magnetic metals Cr, Fe and Co too low in energy beside many of their compounds, so one that has been made can seem unstable, most of all where that element is among its competing phases.", "r²SCAN can give a metal moments that are too large, or that the real one lacks, and can choose the wrong order."], "values": {"plasma_frequency_eV": 5.79, "rms_fermi_velocity_1e5_m_per_s": 3.44, "resistivity_times_mean_free_path_1e-16_ohm_m2": 7.52, "lowest_plasma_frequency_eV": 5.4, "highest_plasma_frequency_eV": 5.98, "resistivity_times_mean_free_path_along_best_axis_1e-16_ohm_m2": 6.82, "resistivity_times_mean_free_path_along_worst_axis_1e-16_ohm_m2": 9.28, "spin_polarisation_of_current_percent": 65}, "structure": {"cell": {"a": 8.073, "b": 4.941, "c": 8.514}, "sites": [["Co", "2a", 0, 0, 0], ["Ni", "2b", 0.5, 0, 0.1639], ["Ni", "2b", 0.5, 0, 0.6634], ["Ni", "4c", 0.2488, 0, 0.8324], ["Ni", "4c", 0.251, 0, 0.3311], ["Ni", "4d", 0, 0.2489, 0.7491], ["Ni", "4e", 0.5, 0.2495, 0.9134], ["Ni", "8f", 0.2501, 0.2495, 0.0817], ["Cu", "2a", 0, 0, 0.4987]], "relaxed_in": "r²SCAN", "starting_structure": "a calculated one from the Alexandria database"}, "ground_state": {"method": "r²SCAN", "program": "dft", "energy_above_hull_meV_per_atom": 37, "magnetic_order": "ferromagnetic"}, "notes_on_the_results": {"notes": ["The plasma frequency is 5.98 eV along b, 5.98 along c and 5.40 along a, with a root mean square of 5.79.", "The resistivity times λ is 6.82 × 10⁻¹⁶ Ω m² along b, 6.92 along c and 9.28 along a, with a harmonic mean of 7.52.", "The mean plasma frequency is 5.27 eV for the majority spin and 2.41 eV for the minority spin, which add in squares. In these sums the two spins have 0.15 and 1.00 states per eV and atom, with root-mean-square velocities of 8.72 and 1.53 × 10⁵ m/s. With one relaxation time, the current's spin polarisation is 65%, in favour of the majority spin."]}, "run_times": {"this_property": ["r²SCAN single point with band energies, 35 runs (16 atoms, 1,372 k-points, spin-polarised): from 1.9 min (bands at 235 k-points) to 7.2 min (bands at 236 k-points) on 16 vCPUs, summing to 2.3 h.", "BoltzTraP2, band interpolation and Boltzmann transport, 4 runs (16 atoms): from 50 s (33 bands, 207 irreducible k-points) to 54 s (34 bands, 545 irreducible k-points) on 4 vCPUs (AMD EPYC), summing to 3.5 min.", "BoltzTraP2, band interpolation and Boltzmann transport (16 atoms, 34 bands, 3,885 irreducible k-points): 87 s on 32 vCPUs (AMD EPYC).", "Together these used 38 vCPU-hours."]}}